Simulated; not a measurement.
{"formula": "Ca2Bi2O5", "space_group": "P-1", "property": "electronic permittivity and Born charges", "method": {"name": "HSE06 perturbation theory, with the ions held, on the structure from r²SCAN", "program": "dft", "known_error": "In our tests of HSE06 on 19 crystals without moments, the electronic permittivity was typically 2% from the measured one, and at worst 35% too low."}, "notes": ["Those differ slightly, which adds to the error of any difference between the runs, and can by itself fail a check.", "The indices and the reflectance, at normal incidence, hold well below the gap and above the vibrations, and the polarisability is by Clausius and Mossotti's relation. A single permittivity is a mean over directions, and the single index and the reflectance follow from the mean electronic permittivity. The principal indices are listed lowest first, and the birefringence is their spread.", "Tensors have x along a and y in the plane of a and b, and a Born tensor is that of the atom at its site's listed position, with a row for each direction of the field. An element's sites are numbered in the structure's order.", "The structure's stability wasn't tested in HSE06.", "The values leave out spin–orbit coupling."], "caution": "Some of these results are doubtful; see the notes after them.", "structure": {"cell": {"a": 10.112, "b": 10.165, "c": 10.524, "alpha": 107.45, "beta": 116.87, "gamma": 93.32}, "sites": [["Ca", "2i", 0.0232, 0.4407, 0.3368], ["Ca", "2i", 0.071, 0.6709, 0.161], ["Ca", "2i", 0.1552, 0.9101, 0.9771], ["Ca", "2i", 0.2992, 0.2841, 0.1855], ["Ca", "2i", 0.3947, 0.653, 0.4848], ["Ca", "2i", 0.3993, 0.8426, 0.8538], ["Bi", "2i", 0.0727, 0.8116, 0.5341], ["Bi", "2i", 0.189, 0.0734, 0.3326], ["Bi", "2i", 0.2507, 0.1655, 0.8215], ["Bi", "2i", 0.2926, 0.5572, 0.0138], ["Bi", "2i", 0.3484, 0.4248, 0.6478], ["Bi", "2i", 0.4793, 0.9305, 0.3051], ["O", "2i", 0.0248, 0.0636, 0.7223], ["O", "2i", 0.0722, 0.5858, 0.9231], ["O", "2i", 0.1029, 0.1203, 0.1382], ["O", "2i", 0.12, 0.4239, 0.5786], ["O", "2i", 0.1362, 0.769, 0.7366], ["O", "2i", 0.152, 0.6708, 0.4081], ["O", "2i", 0.1949, 0.3403, 0.9668], ["O", "2i", 0.2228, 0.8829, 0.22], ["O", "2i", 0.3015, 0.959, 0.6773], ["O", "2i", 0.3254, 0.4049, 0.4339], ["O", "2i", 0.3315, 0.0897, 0.9968], ["O", "2i", 0.3251, 0.606, 0.232], ["O", "2i", 0.3991, 0.8324, 0.0724], ["O", "2i", 0.4286, 0.1331, 0.3409], ["O", "2i", 0.441, 0.638, 0.7257]], "relaxed_in": "r²SCAN", "starting_structure": "a calculated one from the Materials Project"}, "values": {"electronic_permittivity": 4.23, "refractive_index": 2.06, "principal_refractive_indices": [1.994, 2.06, 2.113], "birefringence": 0.118, "reflectance_below_the_gap": 0.119, "electronic_polarisability_Å3_per_formula_unit": 18.5, "electronic_permittivity_tensor": [[4.41, 0.07, 0.06], [0.07, 4.09, 0.15], [0.06, 0.15, 4.18]], "born_charges_e": [{"site": "Ca1", "mean": 2.46, "tensor": [[2.02, -0.25, 0.25], [0.06, 2.93, -0.09], [0.11, -0.15, 2.43]]}, {"site": "Ca2", "mean": 2.48, "tensor": [[2.87, 0.35, -0.26], [0.15, 2.23, 0.32], [-0.02, 0.27, 2.34]]}, {"site": "Ca3", "mean": 2.46, "tensor": [[2.38, -0.23, -0.02], [-0.02, 2.05, -0.23], [0.03, -0.21, 2.93]]}, {"site": "Ca4", "mean": 2.57, "tensor": [[2.36, 0.24, -0.18], [0.63, 2.63, -0.34], [-0.31, -0.12, 2.71]]}, {"site": "Ca5", "mean": 2.59, "tensor": [[2.75, 0.21, -0.01], [0.17, 2.63, -0.17], [-0.26, -0.13, 2.4]]}, {"site": "Ca6", "mean": 2.58, "tensor": [[2.46, -0.09, 0.15], [-0.54, 2.48, -0.15], [0.27, -0.23, 2.79]]}, {"site": "Bi1", "mean": 3.56, "tensor": [[3.32, 0.79, 0.21], [0.56, 3.61, 0.73], [-0.03, 0.75, 3.75]]}, {"site": "Bi2", "mean": 3.44, "tensor": [[5.04, 0.55, -0.16], [0.55, 2.91, -0.15], [0.14, 0.06, 2.38]]}, {"site": "Bi3", "mean": 3.43, "tensor": [[3.53, -0.92, 0.06], [-0.98, 3.24, 1.04], [-0.4, 0.67, 3.53]]}, {"site": "Bi4", "mean": 3.07, "tensor": [[2.04, 0.2, 0.34], [0.37, 4.18, 0.53], [0.54, 0.89, 2.98]]}, {"site": "Bi5", "mean": 2.95, "tensor": [[3.53, 0.2, 0.24], [0.36, 2.62, 0.27], [0.52, 0.16, 2.69]]}, {"site": "Bi6", "mean": 3.5, "tensor": [[5.01, -0.02, 0.18], [-0.01, 2.65, 0.62], [0.07, 0.42, 2.82]]}, {"site": "O1", "mean": -2.63, "tensor": [[-3.88, -1.2, -0.73], [-0.97, -2.16, -0.5], [-0.76, -0.44, -1.87]]}, {"site": "O2", "mean": -2.11, "tensor": [[-2.36, 0.11, -0.2], [0.4, -1.8, 0.14], [-0.54, 0.1, -2.17]]}, {"site": "O3", "mean": -2.08, "tensor": [[-1.95, 0.06, -0.21], [-0.22, -1.86, 0.8], [0, 0.39, -2.43]]}, {"site": "O4", "mean": -2.36, "tensor": [[-3.26, -0.12, -0.82], [-0.17, -2.0, -0.15], [-0.69, -0.2, -1.81]]}, {"site": "O5", "mean": -2.25, "tensor": [[-1.74, -0.33, 0.04], [-0.21, -2.23, 0.56], [-0.13, 0.46, -2.78]]}, {"site": "O6", "mean": -2.27, "tensor": [[-2.61, 0.4, 0.48], [0.54, -2.11, -0.4], [0.67, -0.53, -2.1]]}, {"site": "O7", "mean": -2.47, "tensor": [[-1.79, 0.15, 0.26], [0.22, -3.5, -0.9], [0.26, -1.04, -2.1]]}, {"site": "O8", "mean": -2.3, "tensor": [[-3.22, 0.53, -0.04], [0.24, -2.03, -0.6], [-0.06, -0.32, -1.63]]}, {"site": "O9", "mean": -2.77, "tensor": [[-3.8, -0.65, -0.49], [-0.69, -2.5, -0.9], [-0.48, -0.71, -2.0]]}, {"site": "O10", "mean": -2.22, "tensor": [[-1.96, -0.2, 0.76], [-0.17, -2.11, 0.15], [0.53, 0.22, -2.6]]}, {"site": "O11", "mean": -2.11, "tensor": [[-1.67, 0.18, -0.22], [0, -2.15, 0.51], [0.12, 0.64, -2.53]]}, {"site": "O12", "mean": -2.33, "tensor": [[-2.15, 0.07, 0.15], [0.1, -1.66, -0.06], [0.42, 0.26, -3.17]]}, {"site": "O13", "mean": -2.5, "tensor": [[-2.03, -0.05, 0.21], [-0.06, -2.24, -0.52], [0.06, -0.04, -3.24]]}, {"site": "O14", "mean": -2.46, "tensor": [[-3.15, 0.45, 0.15], [0.07, -2.73, -0.02], [0.02, -0.37, -1.51]]}, {"site": "O15", "mean": -2.23, "tensor": [[-1.73, -0.44, -0.12], [-0.38, -3.12, -0.48], [-0.09, -0.79, -1.82]]}]}, "ground_state": {"method": "r²SCAN", "program": "dft", "energy_above_hull_meV_per_atom": 7, "magnetic_order": "none"}, "notes_on_the_results": {"notes": ["The field's k-mesh was a little too coarse. So HSE06's response is corrected by two thirds of the change that r²SCAN shows from that mesh to a converged one, since HSE06's electronic permittivity changed by about that share in our tests. Uncorrected, the mean electronic permittivity is 4.21.", "The remaining notes are on the crystal's structure and ground state.", "Learned potentials relaxed some other structures of this formula and put them higher, and DFT didn't calculate them, so one may still be lower.", "Without spin–orbit coupling, a wide gap in r²SCAN of an oxide of Bi is typically within about 10% of the measured edge of absorption."]}, "run_times": {"this_property": ["HSE06 single point (54 atoms, 8 k-points): 75 s on 16 vCPUs (AMD EPYC).", "HSE06 DFPT permittivity and Born charges with their ground state (54 atoms, 8 k-points): 64 min on 32 vCPUs (AMD EPYC).", "r²SCAN DFPT permittivity and Born charges with their ground state (54 atoms, 8 k-points): 12 min on 16 vCPUs (AMD EPYC).", "r²SCAN DFPT permittivity and Born charges with their ground state (54 atoms, 18 k-points, further k-points of its own for the field's response): 1.8 min on 16 vCPUs (AMD EPYC).", "Together these used 38 vCPU-hours."]}}